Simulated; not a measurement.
{"formula": "CrP4", "space_group": "C2/c", "property": "the elastic constants, and the bulk, shear and Young's moduli, in a hybrid", "method": {"name": "small strains in a hybrid, starting from the crystal as relaxed in PBE0", "program": "dft", "run_in": "PBE0", "as_run": ["The DFT code strained the relaxed crystal in PBE0. Its stresses aren't corrected for its coarse k-mesh, since we make no such correction for a magnetic insulator."], "by_quantity": ["bulk modulus: PBE0, Hill's mean"], "in_general": "The crystal is strained slightly along each independent direction, in the hybrid that relaxed it and its own magnetic order. Each cell's atoms are relaxed on a coarse k-mesh, and r²SCAN's change of stress on a fine one corrects for that, except in a magnetic or correlated insulator, or where a strain nearly closes r²SCAN's gap. The moduli are Hill's means at 0 K. The DFT code relaxes the crystal and each strained cell's atoms, and gives the stresses. Our own scripts combine them and fit the constants."}, "notes": ["The DFT code strained the relaxed crystal in PBE0. Its stresses aren't corrected for its coarse k-mesh, since we make no such correction for a magnetic insulator."], "values": {"bulk_modulus_in_GPa": 102, "shear_modulus_in_GPa": 83, "Young's_modulus_in_GPa": 197}, "structure": {"cell": {"a": 5.174, "b": 10.883, "c": 5.992, "beta": 111.72}, "sites": [["Cr", "4e", 0, 0.074, 0.25], ["P", "8f", 0.2268, 0.269, 0.8129], ["P", "8f", 0.2274, 0.4178, 0.3164]], "relaxed_in": "PBE0", "starting_structure": "a calculated one from the Materials Project"}, "notes_on_the_results": {"notes": ["Elastic constants in GPa (atoms relaxed under strains of about 1%, x along a and y in the plane of a and b): C₁₁ = 298, C₁₂ = 66.9, C₁₃ = 27.1, C₂₂ = 257, C₂₃ = 5.7, C₃₃ = 216, C₄₄ = 37.1, C₅₅ = 69.2, C₆₆ = 142, C₁₅ = 15.8, C₂₅ = 3.7, C₃₅ = 35.1, C₄₆ = 9.0.", "A polycrystal, by Hill's mean: bulk modulus 102 GPa, shear modulus 83.4 GPa, Young's modulus 197 GPa, Poisson's ratio 0.18."]}, "run_times": {"this_calculation": ["PBE0 relaxation in a fixed cell for the elastic constants, 9 runs (20 atoms, 24 k-points, spin-polarised): from 62 s (4 steps) to 3.9 min (3 steps) on 16 vCPUs, summing to 16 min."]}}